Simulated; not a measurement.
{"formula": "PdPtS4", "space_group": "C2/m", "property": "spin–orbit splittings at the band edges", "method": {"name": "r²SCAN with spin–orbit coupling", "program": "dft", "known_error": "In our tests on 11 semiconductors with no atom heavier than tellurium, r²SCAN's split-off energies were typically 5% under the measured ones (in Carrier and Wei, arXiv:cond-mat/0403409), while its gaps are usually too narrow, and its spin splittings have had only one test against measurement (Sakano et al., arXiv:1205.3005)."}, "notes": ["The bands, and so the gap, were made self-consistent with spin–orbit coupling, with no atom moved.", "The crystal has an inversion, which with time reversal keeps every level twofold, so no band's spins are split.", "Coordinates of k are in the reciprocal axes of the conventional cell."], "caution": "The crystal's structure or ground state is in some doubt; see the notes after the results.", "values": {"r²SCAN_gap_without_the_coupling_eV": 0.7, "r²SCAN_gap_with_the_coupling_eV": 0.7, "valence_top_at": "near k = (0.04, 0.07, −0.16)", "conduction_bottom_at": "near k = (0, 0.5, 0)", "valence_spin_splitting_meV": 0, "valence_spin_splitting_coefficient_α_eV_Å": 0, "conduction_spin_splitting_meV": 0, "conduction_spin_splitting_coefficient_α_eV_Å": 0}, "structure": {"cell": {"a": 11.218, "b": 3.518, "c": 6.09, "beta": 100.44}, "sites": [["Pd", "2a", 0, 0, 0], ["Pt", "2d", 0, 0.5, 0.5], ["S", "4i", 0.1134, 0, 0.372], ["S", "4i", 0.3864, 0, 0.1294]], "relaxed_in": "r²SCAN+rVV10", "starting_structure": "a calculated one from the Alexandria database"}, "ground_state": {"method": "r²SCAN+rVV10", "program": "dft", "energy_above_hull_meV_per_atom": 58, "magnetic_order": "none"}, "notes_on_the_results": {"notes": ["Without the coupling, neither edge is a threefold level that lies clear of the other bands, so no split-off energy is given.", "The remaining notes are on the crystal's structure and ground state.", "At its size, the gap in r²SCAN+rVV10 is typically 20 to 40% too narrow, by our tests, and can be under half the real one."]}, "run_times": {"this_property": ["r²SCAN single point, 2 runs (6 atoms): 8 s (80 k-points) and 15 s (384 k-points) on 4 vCPUs (AMD EPYC).", "r²SCAN single point with band energies (6 atoms, 200 k-points, bands at 285 k-points): 11 s on 16 vCPUs (AMD EPYC).", "r²SCAN single point with band energies, 2 runs (6 atoms, 200 k-points): 11 s (bands at 44 k-points) and 13 s (bands at 74 k-points) on 4 vCPUs (AMD EPYC).", "r²SCAN+SOC single point with band energies (6 atoms, 128 k-points, with a search for the band edges over many further k-points): 13 s on 16 vCPUs (AMD EPYC).", "Together these used 9.5 vCPU-minutes."]}}